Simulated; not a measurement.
{"formula": "C6H6BrCdNO3", "space_group": "P-1", "property": "Seebeck coefficient against doping and temperature", "of": {"carriers": "electrons"}, "method": {"name": "Boltzmann equation at a constant relaxation time, on HSE06's bands with spin–orbit coupling, as our own script fitted them to its levels and r²SCAN's", "program": "The DFT code and BoltzTraP2 26.3.1", "known_error": "In our only tests with gaps over 1 eV in r²SCAN, on three oxides and TiCoSb, whose gaps reach 2.2 eV, it fell short of all 14 measured coefficients, typically by a third."}, "notes": ["BoltzTraP2 interpolated the bands from 138 k-points that symmetry leaves distinct, and misses further points near the edges by about 2 meV.", "Each mass is that of one parabolic band with as many electrons and the same conductivity or Seebeck coefficient.", "While one sign of carrier conducts, the coefficient depends on how the relaxation time changes with energy, and not on its length. The second set of values has scattering in proportion to the density of states, which in doped crystals missed measurements by more, nearly always falling short, and sometimes had the wrong sign.", "The highest power factor is sought among the dopings of 10¹⁷ to 10²¹ per cm³ that give the coefficient the carriers' own sign, and leave the Fermi level within 0.5 eV of the gap.", "Doping only moves the Fermi level in the static crystal's bands, which is crude at 10²¹ per cm³. Phonon drag and polarons are left out, and whether the crystal can be so doped or so heated isn't calculated.", "The remaining notes are on the crystal's structure and ground state.", "The gap in r²SCAN+rVV10 is typically 20 to 30% too narrow, by our tests."], "caution": "Some of these results are doubtful; see the notes after them.", "values": {"net_doping_per_cm3": [1e+18, 1e+19, 1e+20, 1e+21], "seebeck_coefficient_microvolt_per_K": {"300 K": [-668, -470, -271, -79], "600 K": [-713, -514, -315, -110], "900 K": [-734, -535, -336, -131]}, "seebeck_coefficient_with_scattering_by_density_of_states_microvolt_per_K": {"300 K": [-648, -450, -252, -59], "600 K": [-697, -498, -299, -97], "900 K": [-722, -524, -324, -121]}, "seebeck_coefficient_by_axis_microvolt_per_K": {"best conducting": {"300 K": [-672, -474, -276, -88], "600 K": [-720, -522, -323, -120], "900 K": [-740, -542, -343, -138]}, "second": {"300 K": [-663, -465, -266, -67], "600 K": [-702, -504, -305, -97], "900 K": [-724, -526, -327, -122]}, "third": {"300 K": [-694, -496, -301, -116], "600 K": [-740, -541, -342, -133], "900 K": [-760, -561, -362, -157]}}, "conductivity_over_relaxation_time_1e18_per_ohm_m_s": {"300 K": [0.0062, 0.061, 0.61, 5.0], "600 K": [0.0046, 0.046, 0.45, 3.7], "900 K": [0.0035, 0.035, 0.34, 2.9]}, "conductivity_over_relaxation_time_by_axis_1e18_per_ohm_m_s": {"best conducting": {"300 K": [0.0097, 0.097, 0.96, 8.3], "600 K": [0.0077, 0.077, 0.76, 6.5], "900 K": [0.006, 0.06, 0.59, 5.1]}, "second": {"300 K": [0.0086, 0.086, 0.84, 6.6], "600 K": [0.0061, 0.06, 0.59, 4.6], "900 K": [0.0044, 0.044, 0.43, 3.4]}, "third": {"300 K": [0.00013, 0.0013, 0.013, 0.14], "600 K": [0.00012, 0.0012, 0.012, 0.12], "900 K": [0.00011, 0.0011, 0.011, 0.096]}}, "fermi_level_above_the_conduction_band_bottom_eV": {"300 K": [-0.15, -0.09, -0.03, 0.07], "600 K": [-0.34, -0.22, -0.1, 0.04], "900 K": [-0.55, -0.37, -0.19, 0.01]}, "conductivity_mass_in_electron_masses": {"300 K": [4.6, 4.6, 4.7, 5.6], "600 K": [6.1, 6.1, 6.2, 7.5], "900 K": [8.0, 8.0, 8.2, 9.8]}, "seebeck_mass_in_electron_masses": {"300 K": [3.9, 3.9, 3.8, 2.8], "600 K": [2.7, 2.7, 2.7, 2.0], "900 K": [2.1, 2.1, 2.1, 1.7]}, "highest_power_factor_over_relaxation_time_1e10_W_per_m_K2_s": {"300 K": 5.5, "600 K": 6.4, "900 K": 6.0}, "doping_at_that_power_factor_per_cm3": {"300 K": 3e+20, "600 K": 4e+20, "900 K": 5e+20}, "seebeck_coefficient_at_that_power_factor_microvolt_per_K": {"300 K": -180, "600 K": -194, "900 K": -198}, "gap_of_these_bands_eV": 4.68}, "structure": {"cell": {"a": 6.941, "b": 7.99, "c": 8.8, "alpha": 74.05, "beta": 92.03, "gamma": 66.51}, "sites": [["N", "2i", 0.2125, 0.1603, 0.2018], ["H", "2i", 0.1431, 0.2978, 0.3734], ["H", "2i", 0.2928, 0.5952, 0.9436], ["H", "2i", 0.2815, 0.0433, 0.0181], ["H", "2i", 0.3422, 0.3168, 0.8429], ["H", "2i", 0.3486, 0.3775, 0.5287], ["H", "2i", 0.3696, 0.1705, 0.621], ["Cd", "2i", 0.1941, 0.8911, 0.3633], ["C", "2i", 0.1905, 0.306, 0.2564], ["C", "2i", 0.2028, 0.6204, 0.235], ["C", "2i", 0.2215, 0.4637, 0.168], ["C", "2i", 0.267, 0.1652, 0.0565], ["C", "2i", 0.2734, 0.4707, 0.0158], ["C", "2i", 0.2989, 0.3181, 0.9599], ["O", "2i", 0.1876, 0.7769, 0.1428], ["O", "2i", 0.2055, 0.589, 0.3859], ["O", "2i", 0.4346, 0.2587, 0.618], ["Br", "2i", 0.2427, 0.9253, 0.6582]], "relaxed_in": "r²SCAN+rVV10", "starting_structure": "a measured one from the Crystallography Open Database"}, "ground_state": {"method": "r²SCAN+rVV10", "program": "dft", "energy_above_hull_meV_per_atom": 164, "magnetic_order": "none"}, "notes_on_the_results": {"notes": ["The bands are r²SCAN's, corrected by a fit to HSE06's own levels at 61 k-points. Near the edges the fit misses a point that is left out of it by about 20 meV, on average.", "The bands have a gap of 4.68 eV, against a gap of 3.67 eV in r²SCAN with spin–orbit coupling.", "Within 0.3 eV of their bottom, the conduction bands have minima at the zone-boundary point k = (0, 0, 0.5) (one valley) and at a point near k = (−0.33, 0.4, 0.25) (2 valleys, 0.28 eV higher). Here k is in the reciprocal axes of the conventional cell. Near the valence band's top the fit misses one of HSE06's own levels by 70 meV. Valleys with a barrier of under 15 meV between them count as one.", "The values without an axis are for grains of all orientations side by side. In so low a symmetry the axes are the conductivity's principal ones, which are found anew at each doping and temperature. It can conduct under 5% as well along the third as it does at best, so the coefficient there is of little use."]}, "run_times": {"this_property": ["r²SCAN single point, 2 runs (36 atoms): 10 s (24 k-points) and 17 s (120 k-points) on 16 vCPUs (AMD EPYC).", "r²SCAN single point with band energies, 2 runs (36 atoms, 24 k-points): 10 s (bands at 7 k-points) and 14 s (bands at 106 k-points) on 16 vCPUs (AMD EPYC).", "r²SCAN+SOC single point with band energies, 4 runs (36 atoms, 24 k-points): from 19 s (bands at 7 k-points) to 63 s (bands at 95 k-points) on 16 vCPUs (AMD EPYC), summing to 3.2 min.", "Gaussian-process model of a hybrid's correction to the bands, 5 runs: 1 to 3 s each on 4 vCPUs (AMD EPYC), summing to 8 s.", "HSE06+SOC single point with band energies, 5 runs (36 atoms, 12 k-points, light settings): from 77 s to 96 s (both of those: bands at 9 k-points) on 32 vCPUs, summing to 7.1 min.", "BoltzTraP2, band interpolation and Boltzmann transport (36 atoms, 17 bands, 138 irreducible k-points): 4 s on 4 vCPUs (AMD EPYC).", "BoltzTraP2, band interpolation and search for valleys (36 atoms, 17 bands, 138 irreducible k-points): 2 s on 4 vCPUs (AMD EPYC).", "Together these used 4.9 vCPU-hours."]}}